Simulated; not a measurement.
{"formula": "SrPt3Ge", "space_group": "Cmcm", "property": "electric field gradients and quadrupole couplings", "method": {"name": "r²SCAN", "program": "dft", "known_error": "These runs use's own PAW data, which differ from the ground state's."}, "notes": ["The gradients are for atoms at rest. Vzz is the tensor's principal value of largest size. A coupling is the size of eQVzz/h, for the isotope's tabulated quadrupole moment Q (Stone, IAEA, INDC(NDS)-0833, 2021). A site's number counts its element's sites in the structure's order.", "Spin–orbit coupling is left out, which can move the gradients at and beside Pt. In our tests it moved some heavy elements' by next to nothing, and Bi's in Bi₂Se₃ by over half."], "caution": "Some of these results are doubtful; see the notes after them.", "values": {"sites": {"Sr": {"Vzz_1e21_V_per_m2": 2.35, "asymmetry": 0.01, "isotope": "87Sr", "quadrupole_coupling_size_MHz": 17.3, "highest_NQR_line_MHz": 2.89}, "Pt1": {"Vzz_1e21_V_per_m2": -21.4, "asymmetry": 0.24, "Vzz_axis": "along b (towards a neighbouring Ge)"}, "Pt2": {"Vzz_1e21_V_per_m2": 16.3, "asymmetry": 0.8, "Vzz_axis": "at 50° to its shortest bond (to Ge)"}, "Ge": {"Vzz_1e21_V_per_m2": -8.94, "asymmetry": 0.09, "isotope": "73Ge", "quadrupole_coupling_size_MHz": 42.4, "highest_NQR_line_MHz": 7.06}}}, "structure": {"cell": {"a": 6.049, "b": 10.915, "c": 5.862}, "sites": [["Sr", "4c", 0, 0.2416, 0.25], ["Pt", "4c", 0, 0.68, 0.25], ["Pt", "8e", 0.274, 0, 0], ["Ge", "4c", 0, 0.897, 0.25]], "relaxed_in": "r²SCAN", "starting_structure": "a guess, made by putting other elements into another crystal's structure, and relaxing or resizing it with learned potentials"}, "ground_state": {"method": "r²SCAN", "program": "dft", "energy_above_hull_meV_per_atom": 0, "magnetic_order": "none"}, "notes_on_the_results": {"notes": ["By Löwdin's projections in the DFT code, Pt1's d orbitals hold 9.11 electrons, and dxy + dx²−y² − (dxz + dyz)/2 − dz² is +0.21, with z along the axis of Vzz; Pt2's d orbitals hold 9.04 electrons, and dxy + dx²−y² − (dxz + dyz)/2 − dz² is −0.03, with z along the axis of Vzz. These counts move charge from anions to cations, so they compare only between sites with like neighbours, and to about 0.03 electron. A positive imbalance makes Vzz more positive, but uneven p orbitals, which aren't counted, often outweigh it.", "The gradient at Pt1 and Pt2 is what is left of large parts that cancel.", "At Sr and Ge, a coarser mesh of k-points may change the gradient by up to a quarter, or by 0.04 × 10²¹ V/m² where it is small.", "We haven't compared a gradient at Pt1 and Pt2 with measurement, so the known error doesn't cover it.", "Where the asymmetry is near 1, Vzz's sign and axis say little.", "The remaining notes are on the crystal's structure and ground state.", "Learned potentials relaxed some other structures of this formula and put them higher, and DFT didn't calculate them, so one may still be lower."]}, "run_times": {"this_property": ["r²SCAN single point with electric field gradients (10 atoms, 2,000 k-points): 2.9 min on 4 vCPUs (Intel Xeon).", "r²SCAN single point with electric field gradients on a coarser k-mesh as a check (10 atoms, 972 k-points): 63 s on 4 vCPUs (Intel Xeon).", "r²SCAN single point (10 atoms, 432 k-points): 37 s on 4 vCPUs (AMD EPYC).", "Together these used 18 vCPU-minutes."]}}